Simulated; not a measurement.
{"formula": "LiYF4", "space_group": "I4_1/a", "property": "the elastic constants, and the bulk, shear and Young's moduli", "method": {"name": "small strains, starting from the crystal as relaxed in rVV10", "program": "VASP 6.6.1", "run_in": "rVV10", "as_run": ["VASP strained the relaxed crystal, in rVV10."], "in_general": "The cell is strained slightly along each independent direction, its atoms are relaxed, and the elastic constants are read from the stresses, in the ground state's own method and magnetic order. The moduli are Hill's means for a dense polycrystal at 0 K. They say how a perfect crystal gives at first, and nothing of when it yields or breaks. Our DFT code, VASP or ABINIT gives the forces and stresses, and our own scripts fit the constants to them. Outside our DFT code they also relax the atoms, and they correct VASP's stress for its cutoff."}, "notes": ["VASP strained the relaxed crystal, in rVV10."], "values": {"bulk_modulus_in_GPa": 85, "shear_modulus_in_GPa": 33, "Young's_modulus_in_GPa": 89}, "structure": {"origin_choice": 2, "cell": {"a": 5.192, "c": 10.827}, "sites": [["Li", "4a", 0, 0.25, 0.125], ["Y", "4b", 0, 0.25, 0.625], ["F", "16f", 0.1639, 0.0291, 0.7943]], "relaxed_in": "rVV10", "starting_structure": "a measured one from the Crystallography Open Database"}, "notes_on_the_results": {"notes": ["Elastic constants in GPa (atoms relaxed under strains of about 1%, x along a and y in the plane of a and b): C₁₁ = 123, C₁₂ = 54.6, C₁₃ = 63.2, C₃₃ = 161, C₄₄ = 39.5, C₆₆ = 23.5, C₁₆ = 11.2.", "A polycrystal, by Hill's mean: bulk modulus 84.6 GPa, shear modulus 33.4 GPa, Young's modulus 88.5 GPa, Poisson's ratio 0.33."]}, "run_times": {"this_calculation": ["The learned potential PET-OMat, finite-difference Hessian to precondition DFT's relaxation, 5 runs (12 atoms): 11 to 15 s each on 4 vCPUs (AMD EPYC), summing to 66 s.", "VASP, rVV10 relaxation in a fixed cell for the elastic constants, 5 runs (12 atoms, 128 k-points): from 58 s (2 steps) to 10 min (5 steps) on 16 vCPUs, summing to 29 min.", "Together these used 7.8 vCPU-hours."]}}